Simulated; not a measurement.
{"formula": "Ba3Mg2Zn4", "space_group": "C2/m", "property": "optical response and colour of a metal", "method": {"name": "r²SCAN", "program": "dft", "known_error": "In our tests on 21 metals, its reflectance near 633 nm missed the measured one by 4 percentage points in the median, but by 19 to 28 in copper, TiN and AuAl₂, and in an earlier test by 38 in VN."}, "notes": ["The spectrum is that of independent particles, without local fields or spin–orbit coupling. The free electrons' damping isn't calculated, but taken as 0.1 eV. The transitions between bands are smeared by 0.1 eV, and their lifetimes, which would smooth peaks and dips, are left out.", "A reflectance is a flat surface's at normal incidence, and the colour is that of its mirror reflection in daylight. They and ε are means over polarisations. The film is free-standing and has that mean ε, and the sunlight is AM1.5G. The sphere is far smaller than the wavelength, and a value for a range is a mean over photon energy.", "The lowest plasmon is taken as the first energy at which ε₁ rises through zero with an ε₂ under 2, or under 5 if that zero is sharp. The strongest peak of energy loss can lie far higher. Over 8 eV ε₁ often grazes zero, so the plasmon can be many eV wide, and another zero could have counted. Its energy hasn't been tested against measurement."], "structure": {"cell": {"a": 13.544, "b": 4.68, "c": 9.389, "beta": 112.55}, "sites": [["Ba", "2a", 0, 0, 0], ["Ba", "4i", 0.383, 0, 0.306], ["Mg", "4i", 0.3156, 0, 0.6502], ["Zn", "4i", 0.0973, 0, 0.42], ["Zn", "4i", 0.2654, 0, 0.9378]], "relaxed_in": "r²SCAN", "starting_structure": "a calculated one from the Alexandria database"}, "values": {"unscreened_plasma_energy_of_free_electrons_eV": 2.91, "least_unscreened_plasma_energy_over_polarisations_eV": 2.08, "polarisation_of_plasmon_and_onset": "in the direction in which the crystal conducts best", "lowest_plasmon_eV": 9.24, "interband_onset_eV": null, "reflectance_percent": {"450 nm": 54, "550 nm": 61, "633 nm": 67, "650 nm": 68}, "permittivity_at_633_nm": {"ε1": -9.4, "ε2": 10}, "interband_ε2": {"0.5 eV": 83, "0.75 eV": 60, "1 eV": 47, "1.25 eV": 26, "1.5 eV": 18, "2 eV": 9.8, "3 eV": 5.1, "5 eV": 3.4}, "plasmonic_quality_−ε1/ε2_at_633_nm": 0.92, "colour_CIELAB": {"L*": 83, "a*": 1, "b*": 7, "C*": 7}, "sunlight_absorbed_by_an_opaque_piece_percent": 33, "daylight_through_a_10_nm_film_percent": 42, "width_of_hyperbolic_range_eV": 0.0, "absorption_of_a_small_sphere_in_water_um2_per_um3": {"400 to 700 nm": 34, "700 to 1350 nm": 4.8}, "mean_interband_ε2_from_800_to_2500_nm": 44}, "ground_state": {"method": "r²SCAN", "program": "dft", "energy_above_hull_meV_per_atom": 57, "magnetic_order": "none"}, "notes_on_the_results": {"notes": ["The free electrons' plasma energy is 2.91 eV (3.8 along b, 2.6 at 24° from c and 2.1 at 47° from a). The plasmon is given for light polarised in the direction in which the crystal conducts best. With the transitions between bands, the lowest plasmon lies at 9.24 eV, where that polarisation's ε₁ rises through zero and ε₂, with the free electrons' part, is 0.61.", "For light polarised in the direction in which the crystal conducts best, the ε₂ of the transitions between bands is already over 1 at 0.3 eV, the lowest energy that is looked at, so no onset is given. A clear window, in which it stays under 1 just above the plasmon, is looked for only where the plasmon lies under 5 eV.", "At 633 nm, depending on the polarisation, the reflectance runs from 63 to 73%, a contrast of 9 points by the unrounded values.", "The absorption of a small sphere of it in water has no strong, clear peak between 0.5 and 5 eV, but rises to 141 μm² per μm³ by 5 eV. The sphere's plasmon needs ε₁ near −3.5 and a small ε₂.", "From 0.3 eV, the lowest energy that is looked at, to 0.92 eV, ε₁ is negative for one polarisation and positive for another, and that is the widest of several such stretches. But to count as hyperbolic it has to be larger in size than ε₂ in both, and no such range is 0.05 eV wide. Within that stretch it comes nearest at 0.64 eV, where ε is −45 + 85i along b and 16 + 54i at 53° from c.", "The remaining notes are on the crystal's structure and ground state.", "Another structure of this formula, one from Alexandria in space group C2/m too but with its atoms arranged differently, lies 28 meV per atom below the crystal."]}, "run_times": {"this_property": ["r²SCAN single point with independent-particle optics (9 atoms, 240 k-points, 140 bands, k·p interpolation between the k-points): 81 s on 16 vCPUs (Intel Xeon)."]}}